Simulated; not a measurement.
{"formula": "Mn3FeP2", "space_group": "Pmc2_1", "property": "Bader charges", "method": {"name": "r²SCAN, with Bader's analysis of the density", "program": "our DFT code", "known_error": "In our tests on over 100 crystals, our DFT code's and VASP's mean charges of an element differed by 0.01 e in the median, and by about 0.3 e at most, in perchlorates, where our DFT code's match a calculation with all the electrons."}, "notes": ["Sites are numbered by element in the order of the structure's list, and are given only where an element's atoms differ by 0.05 e or more.", "A Bader charge is not an oxidation state: in a salt it's usually smaller, and in an alloy it also counts how the atoms share the space.", "Our own script averages the atoms' charges, and gives any maximum of the density on a bond between two like atoms of a non-metal or metalloid to those atoms.", "Electrons between the atoms, as in an electride, count as an atom's unless the density has a maximum there.", "The remaining notes are on the crystal's structure and ground state.", "r²SCAN puts the magnetic metals Cr, Fe and Co too low in energy beside many of their compounds, so one that has been made can seem unstable, most of all where that element is among its competing phases.", "r²SCAN can give a metal moments that are too large, or that the real one lacks, and can choose the wrong order.", "r²SCAN's large moments on Mn made several metals' volumes over 5% too large in our tests."], "values": {"mean_charges_e": {"Mn": 0.69, "Fe": 0.25, "P": -1.16}, "charges_of_unlike_sites_e": {"Mn1": 0.82, "Mn2": 0.48, "Mn3": 0.78}, "mean_basin_volumes_Å3": {"Mn": 10.3, "Fe": 10.7, "P": 15.6}}, "structure": {"cell": {"a": 3.406, "b": 7.067, "c": 6.045}, "sites": [["Mn", "2a", 0, 0.0893, 0], ["Mn", "2a", 0, 0.3067, 0.4073], ["Mn", "2b", 0.5, 0.4189, 0.076], ["Fe", "2b", 0.5, 0.1868, 0.6858], ["P", "2a", 0, 0.3889, 0.7837], ["P", "2b", 0.5, 0.1177, 0.2953]], "relaxed_in": "r²SCAN", "starting_structure": "a guess, made by putting other elements into another crystal's structure, and relaxing or resizing it with learned potentials"}, "ground_state": {"method": "r²SCAN", "program": "our DFT code", "energy_above_hull_meV_per_atom": 24, "magnetic_order": "antiferromagnetic"}, "run_times": {"this_property": ["Our DFT code, r²SCAN single point with Bader charges (24 atoms, 330 k-points, spin-polarised): 1.9 min on 16 vCPUs (AMD EPYC)."]}}